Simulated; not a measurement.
{"formula": "Cu3V(PO4)4", "space_group": "Pm", "property": "magnetic moments under pressure", "method": {"name": "r²SCAN, from cells of slightly less and more volume with the shape and atoms relaxed, at 0 K", "program": "dft", "known_error": "In our tests of r²SCAN on three strongly magnetic metals, the net moment's fall with pressure was within 12% of the measured one in two of them, but three times too small in YFe₂, and in 29 crystals whose d ln m/d ln V was 1 or more, another meta-GGA found no magnetic order in half, and typically differed by a factor of two in the rest."}, "notes": ["The remaining notes are on the crystal's structure and ground state.", "Without a U, r²SCAN can turn an insulating oxide or halide with moments into a metal.", "r²SCAN can give a metal moments that are too large, or that the real one lacks, and can choose the wrong order."], "caution": "The crystal's structure or ground state is in some doubt; see the notes after the results.", "values": {"log_moment_slope_with_log_volume": -0.02, "hydrostatic_bulk_modulus_GPa": 58.3}, "structure": {"cell": {"a": 4.777, "b": 5.793, "c": 9.631, "beta": 90.28}, "sites": [["Cu", "1a", 0, 0, 0], ["Cu", "1a", 0.3535, 0, 0.5101], ["Cu", "1b", 0.5217, 0.5, 0.9488], ["V", "1b", 0.8922, 0.5, 0.4469], ["P", "1a", 0.5469, 0, 0.8191], ["P", "1a", 0.862, 0, 0.3147], ["P", "1b", 0.0475, 0.5, 0.1255], ["P", "1b", 0.3153, 0.5, 0.6326], ["O", "1a", 0.1753, 0, 0.3375], ["O", "1a", 0.2326, 0, 0.8408], ["O", "1a", 0.5949, 0, 0.6618], ["O", "1a", 0.7713, 0, 0.1658], ["O", "1b", 0.0909, 0.5, 0.2926], ["O", "1b", 0.2865, 0.5, 0.7855], ["O", "1b", 0.6204, 0.5, 0.5841], ["O", "1b", 0.733, 0.5, 0.1138], ["O", "2c", 0.1996, 0.2895, 0.0671], ["O", "2c", 0.1494, 0.3024, 0.5565], ["O", "2c", 0.7057, 0.2052, 0.8889], ["O", "2c", 0.7284, 0.216, 0.3925]], "relaxed_in": "r²SCAN", "starting_structure": "a calculated one from the Materials Project"}, "ground_state": {"method": "r²SCAN", "program": "dft", "energy_above_hull_meV_per_atom": 86, "magnetic_order": "ferrimagnetic", "kind_of_order_is_decided_in_this_method": false}, "notes_on_the_results": {"notes": ["With 2% less and more volume (steps of 0.02 in ln V), and the shape and atoms relaxed, in the same magnetic order, the pressure changes by +1.24 and −1.09 GPa, which is a bulk modulus of 58.3 GPa. Each 1% of volume changes a by 0.36%, b by 0.36% and c by 0.28%, and the angles too.", "The integral of the spin density's size, which is 0.17 μB per atom, changes by +0.06% when squeezed and by 0.00% when stretched, so d ln m/d ln V is −0.02. The net moment doesn't change.", "The remaining notes are on the crystal's structure and ground state.", "The magnetic order is undecided, since the lowest states are too close to rank with confidence."]}, "run_times": {"this_property": ["r²SCAN relaxation in a fixed cell, 7 runs (24 atoms, 336 k-points, spin-polarised): from 79 s (5 steps) to 8.4 min (8 steps) on 16 vCPUs, summing to 29 min."]}}